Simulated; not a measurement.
{"formula": "Rb2FeBr4", "space_group": "P-1", "property": "relaxed structure and formation energy", "method": {"name": "r²SCAN+U+rVV10 (U = 2.5 eV on Fe)", "program": "dft", "known_error": "On oxides and halides with a U in our tests, it missed measured formation enthalpies by 0.03 eV per atom and volumes by 2% on average. Its competing phases and elements may have used any of our builds. Put on one zero, their energies agreed within 0.13 meV per atom in nine of ten, but about one magnetic run in fifty ended in another state."}, "notes": ["A learned potential took the relaxation's first steps, and DFT finished it. No distortion of lower symmetry was looked for, except any that an order of spins or orbitals brings, so the crystal may be unstable against one.", "The hull is built from a list of measured and predicted phases of these elements, in the same method. Most of those were relaxed by a learned potential and then loosely by DFT, which in a few left the potential's cell as it was.", "The energies of the metals with a U, and of O₂, F₂ and Cl₂, each have a shift that is fitted to measured formation enthalpies.", "A label such as Rb1 counts that element's sites, in the structure's order.", "The formation energy is relative to bcc Rb, Fe's fitted energy and solid Br₂.", "Its gap is called direct or indirect in the zone of the magnetic cell, which is twice as large as the crystal's primitive cell and folds its bands.", "In our tests on five chlorides and bromides, the gap in r²SCAN with a U was up to 1.5 eV too narrow.", "r²SCAN+U+rVV10 can choose the wrong magnetic order, or give one to a crystal that really has none.", "With a U, an order of the d orbitals can distort a crystal far more than it really does."], "caution": "Some of these results are doubtful; see the notes after them.", "values": {"formation_energy_eV_per_atom": -1.507, "energy_above_hull_meV_per_atom": 11, "band_gap_eV": 2.9, "gap_is_direct": true, "least_direct_gap_eV": 2.9, "density_g_per_cm3": 3.75, "volume_Å3_per_atom": 34.6, "magnetic_order": "antiferromagnetic", "kind_of_order_is_decided_in_this_method": true, "net_moment_μB_per_formula_unit": 0.0, "dimensions_of_bonding": 3, "is_polar": false, "nearest_neighbours_Å": {"Fe–Br": 2.43, "Rb–Br": 3.38}, "neighbours": {"Rb1": "9 Br at 3.38 to 3.95 Å and 1 Fe at 3.82 Å", "Rb2": "8 Br at 3.42 to 3.84 Å", "Fe": "4 Br (1 at 2.43, 2 at 2.45 and 1 at 2.47 Å) [FeBr₄ tetrahedron, angles 103 to 118°]", "Br1, Br2 and Br4": "1 Fe at 2.43 to 2.45 Å and 4 Rb at 3.38 to 3.84 Å", "Br3": "1 Fe at 2.47 Å and 5 Rb at 3.48 to 3.95 Å"}, "lowest_mixture_of_other_formulas": [{"formula": "RbFeBr3", "space_group": "P6_3/mmc", "share_of_atoms": 0.714, "formation_energy_eV_per_atom": -1.331, "structure_is_by_analogy": true}, {"formula": "RbBr", "space_group": "Pm-3m", "share_of_atoms": 0.286, "formation_energy_eV_per_atom": -1.985, "structure_is_from": "the Materials Project"}], "energy_above_that_mixture_meV_per_atom": 11}, "structure": {"cell": {"a": 7.102, "b": 7.474, "c": 9.741, "alpha": 89.46, "beta": 69.56, "gamma": 89.68}, "sites": [["Rb", "2i", 0.1952, 0.2448, 0.4629], ["Rb", "2i", 0.2992, 0.2526, 0.9147], ["Fe", "2i", 0.2059, 0.7478, 0.7153], ["Br", "2i", 0.0219, 0.9939, 0.2185], ["Br", "2i", 0.0234, 0.5079, 0.2247], ["Br", "2i", 0.3687, 0.7484, 0.4458], ["Br", "2i", 0.4211, 0.7537, 0.8623]], "relaxed_in": "r²SCAN+U+rVV10 (U = 2.5 eV on Fe)", "before_relaxation": {"source": "a calculated one from the Alexandria database", "space_group": "P2_1/m", "cell": {"a": 7.579, "b": 7.685, "c": 9.745, "beta": 108.77}, "sites": [["Rb", "2e", 0.2108, 0.25, 0.0453], ["Rb", "2e", 0.2851, 0.25, 0.5756], ["Fe", "2e", 0.7856, 0.25, 0.2075], ["Br", "2e", 0.5852, 0.25, 0.36], ["Br", "2e", 0.6218, 0.25, 0.9466], ["Br", "4f", 0.0026, 0.501, 0.7328]]}}, "notes_on_the_results": {"notes": ["The lowest orders that were compared lie within 1 meV per magnetic atom of each other, so in this method the crystal would order only below about 10 K, if at all, unless other pairs of spins couple more strongly.", "The crystal's relaxation began in space group P2_1/m with 14 atoms in the primitive cell, and didn't keep that symmetry.", "The RbBr in the mixture lies 3 meV per atom below its usual form, which is in space group Fm-3m (COD 9009737).", "Another structure of this formula, one built by analogy in space group P2_1, is level with the crystal, and has nearly the same volume.", "Occupations of the d shells' natural orbitals, out of 1 for each spin, with U = 2.5 eV on Fe: Fe, majority 1.00 × 5 and minority 0.99, 0.11 × 2, 0.07, 0.05.", "The electrons with a U may settle in several states, and this is the lowest that a search found in this cell. The orbitals with a U have less symmetry than the starting structure, and the atoms were free to follow."]}, "run_times": {"relaxation_and_ground_state": ["The learned potential PET-OMat, first guess at the structure, which DFT may not use (14 atoms): 9 s on 4 vCPUs (Intel Xeon).", "r²SCAN+U+rVV10 single point, 36 runs (spin-polarised): from 10 s (14 atoms, 32 k-points, light settings) to 82 s (28 atoms, 60 k-points) on 16 vCPUs, summing to 15 min.", "r²SCAN+U+rVV10 single point (14 atoms, 24 k-points, light settings): 27 s on 4 vCPUs (Intel Xeon).", "r²SCAN+U+rVV10 search for the lowest filling of the orbitals, 2 runs (14 atoms, spin-polarised, light settings): 3.1 min (8 k-points) and 5.5 min (6 k-points) on 4 vCPUs (Intel Xeon).", "r²SCAN+U+rVV10 search for the lowest filling of the orbitals (28 atoms, 4 k-points, spin-polarised, light settings): 45 s on 16 vCPUs (Intel Xeon).", "r²SCAN+U+rVV10 relaxation, 5 runs (14 atoms, spin-polarised): from 19 s (24 k-points, 2 steps) to 53 s (120 k-points, 2 steps) on 16 vCPUs (Intel Xeon), summing to 3.0 min.", "r²SCAN+U+rVV10 single point with band energies, 2 runs (28 atoms, 60 k-points, spin-polarised): 2.6 min (bands at 78 k-points) and 2.7 min (bands at 69 k-points) on 16 vCPUs (Intel Xeon).", "Together these used 7.1 vCPU-hours."]}}